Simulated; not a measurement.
{"compound": "Zn2(C7H12NS2)4", "formula": "C28H48N4S8Zn2", "g_per_mol": 828.0, "ligands_with_charges_guessed_from_their_bond_lengths": {"C7H12NS2": "CC1CCN(C(=S)[S-])CC1, bound 2 by 2 S, 2 by 2 S to 2 metal atoms"}, "crystal": "The start is a measured structure (at 293 K, Shaheen et al., 2006, doi:10.1107/S1600536805039334; COD 2207881). As it's used here, it's in P-1 and is made of molecules, with 1 C28H48N4S8Zn2 in a primitive cell.", "method": "Plane-wave PAW DFT in VASP 6.6.1, at 520 eV, without spin–orbit coupling. rev-vdW-DF2 relaxed the crystal, with its cell and in its starting symmetry unless a mode at Γ proved clearly unstable, and the free molecule. r²SCAN-D4, r²SCAN+rVV10 and, in all but the dearest crystals, PBE0-D4 are single points on those structures. The compound is taken to stay this crystal and to evaporate whole: melting, other crystal forms, the loss of a ligand and decomposition weren't calculated, so a value doesn't show that it can be sublimed. Each molecule is in a cube that keeps it over 9 Å from its images, with a dipole correction. The crystal's k-mesh is 2×2×2 for its energies, in a primitive cell of 8.0×11.3×11.9 Å. PBE0's exact exchange is cut off at 7 Å in both phases. No other size of molecule was tried in the vapour. Its vibrations weren't calculated, so it has no vapour pressure, and the crystal's stability is untested.", "known_errors": ["In a check against measurements, rev-vdW-DF2 met our marks for enthalpies and temperatures, but missed our mark for changes between like compounds. They're mostly halides, carbonyls, cyclopentadienyls and β-diketonates, with no amide or alkoxide. Some vibrations, single points and gases' shapes were redone after its first scores.", "On 69 measured crystals the enthalpy's mean error was 13% in rev-vdW-DF2, 13% in r²SCAN-D4, 19% in r²SCAN+rVV10 and 11% in PBE0-D4, with biases of +8%, +3%, +17% and +3%. Part of that is the measurements', as two of one compound differ by 13% on average, in the 39 that have several. In rev-vdW-DF2 the change between 92 like pairs was off by 14 kJ/mol (81% of its mean size), with the right sign in 40 of the 53 changes of 10 kJ/mol or more.", "On 29, the kelvins at which a measured pressure is reached were off by 8%, 12%, 8% and 12%, in that order of methods, and the pressures by a mean 1.0, 1.6, 1.0 and 1.7 powers of ten. For the 16 metal-organics, hypothetical packings included, log10 of the calculated pressure over the measured one averaged +1.2, +1.9, +0.1 and +2.4, and 9 M(acac)3's entropies of sublimation were 12 to 20% too high, which r²SCAN+rVV10's high enthalpies offset.", "Hypothetical packings were off by 24% in 25 enthalpies and 15% in 6 temperatures, in rev-vdW-DF2. The worst temperature, ZrBr4's, was off by -44%.", "A second DFT program, our DFT code, repeated 44 early crystals' static energies on the same structures. It differed by a mean 1.5% in r²SCAN+rVV10, but was always lower in rev-vdW-DF2: by 4 to 7% for compounds with carbon, and by up to 18% for halides.", "In small crystals, 680 eV (six tested) or finer grids (five) moved the static energies by 0.6% at most. Another 3 Å on the least vacuum and the mesh's least repeat (eleven) moved them by up to 0.3%, or 2% in SbI3. A larger cell for the vibrations moved six crystals' entropies by up to 1.6%, and their lowest optical modes by up to 7%, but in 39 whose first cell had forces of over 0.04 eV/Å it moved the entropy by up to 6%, and in 17 of those a low mode by 10 to 58%. ", "For a random 30 early molecules of over 35 atoms, a longer search of the gas's shapes, from another seed, gained at most 0.6 kJ/mol (0.3% of the static energy). "], "spin": {"net_unpaired_electrons": "0", "about": "No other spin of the crystal's own molecule was calculated. The monomer's spin was chosen separately."}, "sublimation": [{"change": "Zn2(C7H12NS2)4, crystal → Zn2(C7H12NS2)4, gas", "static_energy_kJ_per_mol": {"rev-vdW-DF2": 279.7, "r²SCAN-D4": 247.3, "r²SCAN+rVV10": 279.4, "PBE0-D4": 251.2, "range": "32.4 kJ/mol, 12% of their mean size"}, "enthalpy_at_298_K_kJ_per_mol_guessed_as_2RT_less": {"rev-vdW-DF2": 274.7, "r²SCAN-D4": 242.4, "r²SCAN+rVV10": 274.5, "PBE0-D4": 246.3, "range": "32.3 kJ/mol, 12% of their mean size"}}, {"change": "1/2 Zn2(C7H12NS2)4, crystal → ZnC14H24N2S4 (the monomer), gas", "static_energy_kJ_per_mol": {"rev-vdW-DF2": 176.0, "r²SCAN-D4": 159.2, "r²SCAN+rVV10": 177.4, "PBE0-D4": 164.0, "range": "18.2 kJ/mol, 11% of their mean size"}, "enthalpy_at_298_K_kJ_per_mol_guessed_as_2RT_less": {"rev-vdW-DF2": 171.0, "r²SCAN-D4": 154.3, "r²SCAN+rVV10": 172.5, "PBE0-D4": 159.0, "range": "18.2 kJ/mol, 11% of their mean size"}}], "parts_of_the_first_static_energy_kJ_per_mol": {"parting_the_rigid_molecules_in_rev-vdW-DF2": 290.6, "their_relaxing_in_the_gas_in_rev-vdW-DF2": -10.9, "the_D4_term_of_r²SCAN-D4": 151.1, "the_D4_term_of_PBE0-D4": 245.3}, "in_rev-vdW-DF2": {"mean_bonds_Å": {"measured": {"Zn–S": 2.371}, "relaxed_crystal": {"Zn–S": 2.366}, "gas": {"Zn–S": 2.374}}, "crystal": {"density_g_per_cm3": 1.505, "short_contacts_between_molecules_Å": {"S···H": 2.77, "H···H": 2.12, "S···C": 3.51, "Zn···C": 4.27}, "space_group": "P-1", "hall_symbol": "-P 1", "cell_Å_and_degrees": [8.012, 11.275, 11.863, 108.741, 106.526, 102.731], "fractional_sites": "Zn 0.0666 0.0224 0.1730; S 0.2352 0.0530 0.3943; S 0.9261 0.8209 0.1798; S 0.2648 0.0479 0.0646; S 0.9406 0.1916 0.1865; N 0.0541 0.8413 0.4232; N 0.3298 0.8157 0.0108; C 0.0706 0.8992 0.3426; C 0.2268 0.8825 0.9681; C 0.2997 0.5644 0.5128; C 0.3500 0.5182 0.1679; C 0.1906 0.8919 0.5555; C 0.9241 0.7069 0.3807; C 0.4600 0.8634 0.1449; C 0.3226 0.6849 0.9268; C 0.3041 0.7997 0.5618; C 0.0308 0.6098 0.3799; C 0.4120 0.7603 0.1998; C 0.2654 0.5804 0.9773; C 0.1818 0.6542 0.5132; C 0.4015 0.6216 0.1148; H 0.3810 0.5742 0.4532; H 0.2139 0.4583 0.4729; H 0.3987 0.5922 0.6113; H 0.2131 0.5074 0.1743; H 0.4523 0.5467 0.2653; H 0.3417 0.4190 0.1049; H 0.1135 0.8937 0.6195; H 0.2785 0.9941 0.5827; H 0.8181 0.6786 0.2854; H 0.8552 0.7125 0.4500; H 0.4524 0.9589 0.2014; H 0.6013 0.8794 0.1448; H 0.4637 0.6972 0.9271; H 0.2275 0.6583 0.8284; H 0.3875 0.8070 0.5027; H 0.4025 0.8347 0.6621; H 0.0941 0.6048 0.3076; H 0.9334 0.5090 0.3493; H 0.5176 0.7964 0.2981; H 0.2771 0.7546 0.2092; H 0.2594 0.4828 0.9124; H 0.1239 0.5694 0.9759; H 0.1114 0.6494 0.5806; H 0.5404 0.6302 0.1112"}, "gas": {"Zn2(C7H12NS2)4": {"search": "The learned potential OrbMol-v2 relaxed 40 shaken starts, with any groups turned, and no other isomer tried. DFT relaxed the shape that it has in the crystal's start, and the potential's lowest. The second ended lower, by 1.5 kJ/mol.", "ligand_atoms_at_bonding_distance": "Zn has 4 S (×2)", "dipole_D": 0.0, "structure_Å": "Zn 1.446 1.051 -0.833; Zn -1.446 -1.051 0.833; S 2.651 3.011 -1.683; S 1.203 0.900 -3.168; S -2.651 -3.011 1.683; S -1.203 -0.900 3.168; S -0.470 1.704 0.396; S 2.760 -0.131 0.674; S -2.760 0.131 -0.674; S 0.470 -1.704 -0.396; N 2.306 3.046 -4.343; N -2.306 -3.046 4.343; N -1.821 2.332 -1.847; N 1.821 -2.332 1.847; C 2.087 2.390 -3.182; C -2.087 -2.390 3.182; C -1.690 1.473 -0.822; C 1.690 -1.473 0.822; C -0.046 6.005 -6.386; C 0.046 -6.005 6.386; C -3.963 5.809 -3.274; C 3.963 -5.809 3.274; C 2.888 4.389 -4.398; C 1.732 2.624 -5.623; C -2.888 -4.389 4.398; C -1.732 -2.624 5.623; C -2.752 2.123 -2.962; C -1.046 3.570 -1.981; C 2.752 -2.123 2.962; C 1.046 -3.570 1.981; C 1.800 5.403 -4.760; C 0.614 3.586 -6.034; C -1.800 -5.403 4.760; C -0.614 -3.586 6.034; C -3.731 3.292 -3.069; C -1.983 4.775 -2.075; C 3.731 -3.292 3.069; C 1.983 -4.775 2.075; C 1.099 5.042 -6.077; C -1.099 -5.042 6.077; C -2.996 4.629 -3.216; C 2.996 -4.629 3.216; H -0.534 5.755 -7.341; H 0.312 7.045 -6.449; H -0.813 5.962 -5.594; H 0.813 -5.962 5.594; H 0.534 -5.755 7.341; H -0.312 -7.045 6.449; H -3.424 6.761 -3.403; H -4.548 5.878 -2.342; H -4.673 5.704 -4.110; H 4.548 -5.878 2.342; H 4.673 -5.704 4.110; H 3.424 -6.761 3.403; H 3.680 4.384 -5.169; H 3.347 4.613 -3.428; H 1.367 1.595 -5.526; H 2.542 2.637 -6.376; H -3.680 -4.384 5.169; H -3.347 -4.613 3.428; H -1.367 -1.595 5.526; H -2.542 -2.637 6.376; H -3.269 1.169 -2.817; H -2.140 2.048 -3.882; H -0.439 3.481 -2.901; H -0.358 3.650 -1.132; H 3.269 -1.169 2.817; H 2.140 -2.048 3.882; H 0.439 -3.481 2.901; H 0.358 -3.650 1.132; H 1.058 5.431 -3.939; H 2.244 6.411 -4.827; H -0.215 3.495 -5.307; H 0.215 3.287 -7.018; H -1.058 -5.431 3.939; H -2.244 -6.411 4.827; H 0.215 -3.495 5.307; H -0.215 -3.287 7.018; H -4.399 3.122 -3.931; H -4.365 3.314 -2.164; H -1.374 5.685 -2.212; H -2.522 4.889 -1.116; H 4.399 -3.122 3.931; H 4.365 -3.314 2.164; H 1.374 -5.685 2.212; H 2.522 -4.889 1.116; H 1.852 5.119 -6.888; H -1.852 -5.119 6.888; H -2.427 4.593 -4.168; H 2.427 -4.593 4.168"}, "ZnC14H24N2S4 (the monomer)": {"search": "The learned potential OrbMol-v2 relaxed 40 shaken starts, with its groups turned and its ligands swung about the metal. DFT relaxed the shape that it has in the crystal's start, and the potential's lowest. The first ended lower, by 0.7 kJ/mol.", "net_unpaired_electrons": 0, "ligand_atoms_at_bonding_distance": "Zn has 4 S", "dipole_D": 0.89, "structure_Å": "Zn 0.259 -0.283 -0.038; S 1.109 1.873 0.365; S 1.818 -0.039 -1.781; S -2.006 -0.891 -0.234; S 0.093 -2.054 1.501; N 2.951 2.381 -1.520; N -2.441 -2.940 1.445; C 2.057 1.501 -1.032; C -1.549 -2.058 0.958; C 2.819 5.575 -4.405; C -5.196 -2.971 4.754; C 3.116 3.736 -0.986; C 3.701 2.158 -2.759; C -3.864 -2.917 1.096; C -2.132 -3.877 2.529; C 2.634 4.762 -2.013; C 3.234 3.143 -3.833; C -4.692 -2.507 2.316; C -2.915 -3.493 3.786; C 3.351 4.597 -3.360; C -4.423 -3.423 3.517; H 1.749 5.393 -4.597; H 2.928 6.618 -4.070; H 3.354 5.468 -5.362; H -4.885 -1.958 5.058; H -5.017 -3.646 5.606; H -6.280 -2.947 4.562; H 2.564 3.813 -0.043; H 4.192 3.884 -0.773; H 4.773 2.316 -2.535; H 3.564 1.117 -3.073; H -4.145 -3.934 0.766; H -4.010 -2.229 0.255; H -1.050 -3.870 2.704; H -2.424 -4.889 2.190; H 2.793 5.778 -1.614; H 1.545 4.635 -2.156; H 3.828 2.988 -4.750; H 2.181 2.918 -4.085; H -4.439 -1.464 2.581; H -5.763 -2.525 2.051; H -2.555 -2.509 4.140; H -2.700 -4.224 4.585; H 4.427 4.811 -3.194; H -4.763 -4.443 3.244"}}}, "run_times": ["r²SCAN single point on a molecule, to choose its spin, in VASP (90 atoms): 130 s on 32 vCPUs (Intel Xeon).", "rev-vdW-DF2 relaxation of a crystal and its cell in VASP (90 atoms): 740 s on 16 vCPUs (AMD EPYC).", "single points on a crystal, up to r²SCAN+rVV10, in VASP (90 atoms): 850 s on 16 vCPUs (AMD EPYC).", "single points on a crystal, up to PBE0, in VASP (90 atoms): 3,951 s on 32 vCPUs (AMD EPYC).", "rev-vdW-DF2 single point on a molecule in its crystal's shape, in VASP (90 atoms): 165 s on 32 vCPUs (Intel Xeon).", "a search of a molecule's shapes, with the learned potential OrbMol-v2, 4 runs (45 to 90 atoms): 85 to 540 s each on 8 vCPUs (AMD EPYC, Intel Xeon).", "rev-vdW-DF2 relaxation of a molecule in VASP, 2 runs (90 atoms): 1,296 to 1,916 s each on 32 vCPUs (AMD EPYC, Intel Xeon).", "single points on a molecule, up to r²SCAN+rVV10, in VASP (90 atoms): 1,238 s on 32 vCPUs (AMD EPYC).", "single points on a molecule, up to PBE0, in VASP (90 atoms): 952 s on 32 vCPUs (AMD EPYC).", "r²SCAN single point on a molecule, to choose its spin, in VASP (45 atoms): 92 s on 16 vCPUs (AMD EPYC).", "rev-vdW-DF2 relaxation of a molecule in VASP, 2 runs (45 atoms): 528 to 1,039 s each on 16 vCPUs (AMD EPYC, Intel Xeon).", "single points on a molecule, up to r²SCAN+rVV10, in VASP (45 atoms): 687 s on 16 vCPUs (AMD EPYC).", "single points on a molecule, up to PBE0, in VASP (45 atoms): 491 s on 16 vCPUs (AMD EPYC)."]}